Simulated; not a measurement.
{"step": "N2H4* + Cl* → NH2NH* + HCl*", "covered_by": "Cl*, 7 in the cell, or 6.9 a nm²", "face": "Ru(0001)", "about": "Part of a network of reactions for the thermal atomic layer deposition of Ru on itself. The slab was cut from the crystal at rev-vdW-DF2's lattice (a = 2.711, c = 4.276 Å), and is 6.4 Å thick, with its lowest 50% of atoms held. In rev-vdW-DF2's tests of this slab with Cl, CO and an adatom, a finer k-mesh than the energies' moved an energy of adsorption by up to 0.01 eV (0.5%), a wider cell (where the site was the same) by 0.01 eV (0.6%), and more held layers by 0.07 eV (3.3%), where the percentages are of those energies' mean size.", "method": "Plane-wave PAW DFT in our DFT code. rev-vdW-DF2 made the structures and vibrations, from starts that learned potentials proposed, and r²SCAN+rVV10, optB88-vdW and RPBE are single points on those structures. optB88-vdW is close kin to rev-vdW-DF2, so their agreement shows little. RPBE has no dispersion, so it binds large fragments too weakly, to the slab and to each other. A star marks what is adsorbed. Energies are electronic, with no zero-point energy unless they say so. PET-MAD ran with D3 dispersion. The slab is Ru64, with its lowest 32 atoms held, in a cell of 1.02 nm² by 25 Å, with a dipole correction. Its k-mesh is 2×2 shifted for structures and 3×3 shifted for energies, which are extrapolated from a Gaussian smearing of 0.2 eV. Each energy had a search for lower electronic states. rev-vdW-DF2's also tested for a magnet, and the other methods have spin only where it found one. In a bond or a structure the slab's atoms are marked (s) and the layer's (l), and z is from the slab's highest atom under the layer alone. Atoms count as bonded within 1.22 times the sum of their covalent radii plus 0.1 Å, and hollows of different stacking aren't told apart. Wavenumbers are with the slab held still, so by the reduced mass the stretch of a bond to one of its atoms is too low, by up to about half where that atom is much the lighter. The layer is held still too, so the stretch of a heavy atom's bond to one of its light atoms can be several times too low. The layer's copies are spectators, and whatever the equation names is added to them. Every structure has that same count, which stay whole on the slab but are arranged anew, and its energy is taken against the layer alone, as its own search arranged it, which needn't be the lowest way. What is added can squeeze the spectators into the rest of a small cell, which can cost more than on a wide face at this coverage. Only a metal atom that is added, bare or in a complex, may bond to spectators, and not if one of its ligands is their like. Any other bond to one counts as another species, and so as another step. Whether such a layer would form, or last at a process's temperature, isn't tested here. Each reactant and product is at its lowest found, in a cell of its own with the whole layer.", "the_layer_alone_in_rev-vdW-DF2": {"copies_by_their_bonds": {"Cl to 2 Ru": 6, "Cl to 3 Ru": 1}}, "search": "The learned potential PET-MAD began 18 scans and 40 guesses with the bonds half made, tried tops in 96 further arrangements of the spectators, and refined the lowest. DFT tried 3 of its lowest paths, and a lower one may exist. Moves between sites, of the spectators too, are taken to be faster than the step.", "known_errors": ["Against 15 barriers of small molecules on Ru, Rh, Ir and NiAl, derived from measurements (three are those of functionals that match molecular beams, one of them RPBE), the mean absolute error was 0.41 eV (46% of the mean size) in rev-vdW-DF2, 0.50 (55%) in r²SCAN+rVV10, 0.35 (39%) in optB88-vdW and 0.16 (18%) in RPBE. On average rev-vdW-DF2 put the 7 from the gas 0.56 eV (77%) too low, the 5 splittings on the surface 0.29 eV (31%) too low and the 3 recombinations 0.28 eV (22%) too high. In rev-vdW-DF2, 29 differences between them of over 0.2 eV (0.87 on average) were 58% off, and 86% had the right sign. So rev-vdW-DF2 missed our pass mark (0.2 eV and 25%, with differences under 50% off and 85% right in sign). RPBE met it. Trends between faces are barely tested. No measured case had a halogen, a precursor or a large ligand, or was on Mo or a silicide.", "That check is of clean faces. Among spectators only two values were checked, water's binding among O on Ru and CO's barrier to burning among O on Rh (with 0.44 of a layer, against the measured 0.5), and the mean absolute error was 0.18 eV (20% of the mean size) in rev-vdW-DF2, 0.33 (37%) in r²SCAN+rVV10, 0.18 (21%) in optB88-vdW and 0.27 (30%) in RPBE. These are too few for a pass.", "A lower arrangement may exist. A fragment that is no step's reactant has seldom had such a start.", "Of 161 random states and tops on covered faces, a search twice as long from another seed found one lower by over 0.1 eV for 29 (18%), by 1.12 eV at most, and only a higher one for 25. It found one for 1 of the 2 that had none.", "In 14 random cases with no spin in the narrower cells, VASP's r²SCAN+rVV10 gave the saddles' heights over their two ends within 0.008 eV of this program's on average (1.0% of their mean size), and 0.04 eV at worst."], "outcome": "The top is a saddle that was converged on DFT's forces, with a negative curvature along its mode. DFT relaxations from its two sides gave the structures before and after it. Those could stop at 0.05 eV/Å, so either may be a shelf and no true minimum.", "top_above_the_reactants_eV": {"covered": {"rev-vdW-DF2": 1.51, "r²SCAN+rVV10": 1.72, "optB88-vdW": 1.47, "RPBE": 1.0, "range": "0.72 eV, 51% of their mean size (0.25 eV without RPBE)"}}, "top_above_the_products_eV": {"covered": {"rev-vdW-DF2": 0.45, "r²SCAN+rVV10": 0.45, "optB88-vdW": 0.43, "RPBE": 0.56, "range": "0.13 eV, 28% of their mean size (0.02 eV without RPBE)"}}, "reaction_energy_eV": {"covered": {"rev-vdW-DF2": 1.07, "r²SCAN+rVV10": 1.27, "optB88-vdW": 1.03, "RPBE": 0.44, "range": "0.83 eV, 87% of their mean size (0.24 eV without RPBE)", "signs": "agree"}, "clean": {"rev-vdW-DF2": 1.27, "r²SCAN+rVV10": 1.37, "optB88-vdW": 1.24, "RPBE": 1.17}}, "rates": {"about": "By transition-state theory, at kT/h over the highest in free energy of the top and the two sides, with no tunnelling, diffusion or count of equivalent paths. Where two fragments meet, a constant is per site, and is to be multiplied by both coverages. The adsorbate's atoms vibrate harmonically on a rigid slab, with imaginary modes and those under 50 cm⁻¹ raised to that, which understates the entropy of what is loosely bound. They leave out the layer's own vibrations and the entropy of its arrangements.", "°C": [200, 300, 400], "forward": {"rev-vdW-DF2_zero_point_change_to_the_top_eV": -0.2, "rev-vdW-DF2_prefactor_over_the_top_at_300_°C_per_s": "5.4e+14", "log10_rate_constant_per_s": {"rev-vdW-DF2": [0.6, 3.2, 5.0], "r²SCAN+rVV10": [-1.6, 1.4, 3.5], "optB88-vdW": [1.1, 3.6, 5.4], "RPBE": [6.1, 7.7, 8.9], "range": [7.7, 6.3, 5.4], "range_without_RPBE": [2.7, 2.2, 1.9]}}, "backward": {"rev-vdW-DF2_zero_point_change_to_the_top_eV": -0.04, "rev-vdW-DF2_prefactor_over_the_top_at_300_°C_per_s": "3.1e+13", "log10_rate_constant_per_s": {"rev-vdW-DF2": [9.1, 10.0, 10.5], "r²SCAN+rVV10": [9.1, 10.0, 10.5], "optB88-vdW": [9.3, 10.1, 10.6], "RPBE": [7.9, 9.0, 9.7], "range": [1.4, 1.1, 0.9], "range_without_RPBE": [0.2, 0.1, 0.1]}}}, "in_rev-vdW-DF2": {"apart": {"N2H4*": "N to 1 Ru (×2)", "Cl*": "Cl to 3 Ru", "HCl*": "it lies clear of the slab", "NH2NH*": "N to 2 Ru; N to 1 Ru"}, "along_the_path": {"before": {"eV_against_the_top_on_the_structures_mesh": -0.31, "parting_N1–H2_Å": 1.05, "forming_H2–Cl7_Å": 2.22, "bonded": "N to 1 Ru (×2)"}, "top": {"eV_against_the_top_on_the_structures_mesh": 0.0, "parting_N1–H2_Å": 2.26, "forming_H2–Cl7_Å": 1.3, "bonded": "N to 1 Ru (×2)"}, "after": {"eV_against_the_top_on_the_structures_mesh": -0.43, "parting_N1–H2_Å": 3.4, "forming_H2–Cl7_Å": 1.31, "bonded": "N to 2 Ru; N to 1 Ru"}}, "at_the_top": {"bonds_to_the_slab_Å": {"N1–Ru(s)": [2.02], "N4–Ru(s)": [2.17]}, "own_bonds_Å": {"N1–H3": 1.03, "N1–N4": 1.43, "N4–H5": 1.03, "N4–H6": 1.03, "H2–Cl7": 1.3}, "bader_charge_e": -0.17, "bader_charges_e": {"N1": -0.68, "H2": 0.29, "H3": 0.4, "N4": -0.68, "H5": 0.41, "H6": 0.4, "Cl7": -0.31}, "work_function_eV": {"the_layer_alone": 5.51, "with_it": 5.5}, "wavenumbers_cm-1": "268i 26 39 44 131 205 228 318 408 463 553 623 952 1092 1165 1313 1549 2686 3248 3328 3344", "to_the_nearest_spectators_Å": ["H6–Cl(l) 2.73", "N1–Cl(l) 3.09", "H2–Cl(l) 3.10"], "structure_Å": "N1 0.00 0.00 1.85; H2 0.99 1.28 3.43; H3 0.35 -0.71 2.50; N4 -1.38 0.30 2.06; H5 -1.49 1.18 2.59; H6 -1.87 -0.46 2.56; Cl7 0.69 1.45 4.69; Ru(s) 0.69 0.44 0.01; Ru(s) -1.96 0.46 -0.02; Cl(l) -1.33 -3.09 2.09; Cl(l) 2.96 -0.88 2.06; Cl(l) 3.37 2.68 2.04"}}, "notes": ["HCl* is bound differently on the clean face (Cl to 1 Ru), so the two faces' values are of unlike states."], "doubts": ["Some of these results are doubtful; see the notes after them."], "notes_on_the_results": {"doubts": ["In rev-vdW-DF2 2 of 5 starts of HCl* didn't stay as they were. The lowest of those bonded to a spectator, or changed or pushed off one, 0.17 eV below the given state, which may be short-lived.", "In rev-vdW-DF2 2 of 5 starts of HCl* on the clean face didn't stay as they were. The lowest of those became Cl* + H*, 1.99 eV below the given state, which may be short-lived."]}, "run_times": ["a search for a fragment's layers with the learned potential PET-MAD (77 atoms): 969 s on 16 vCPUs (AMD EPYC).", "anneals by molecular dynamics, and relaxations with a learned potential, and not DFT (71 atoms): 131 s on one shared H100.", "relaxations with a learned potential, and not DFT (71 atoms): 1 s on one shared H100.", "rev-vdW-DF2 relaxation of a slab in our DFT code, 4 runs (71 atoms): 69 to 85 s each on 16 vCPUs (AMD EPYC).", "rev-vdW-DF2 single point on a slab in our DFT code, with a search for lower electronic states, 4 runs (71 to 78 atoms): 23 to 945 s each on 16 vCPUs (AMD EPYC, Intel Xeon).", "a search for a fragment's poses with the learned potential PET-MAD (70 atoms): 143 s on 16 vCPUs (AMD EPYC).", "a search for a step's saddles with the learned potential PET-MAD, 2 runs (71 to 78 atoms): 3,692 to 3,811 s each on 16 vCPUs (AMD EPYC, Intel Xeon).", "a search for a fragment's poses among spectators with the learned potential PET-MAD (77 atoms): 255 s on 16 vCPUs (AMD EPYC).", "rev-vdW-DF2 search for a saddle and its ends in our DFT code, with the learned potential PET-MAD choosing the steps (78 atoms): 919 s on 16 vCPUs (AMD EPYC).", "r²SCAN+rVV10 single point on a slab in our DFT code, with a search for lower electronic states, 2 runs (71 to 78 atoms): 124 to 140 s each on 16 vCPUs (AMD EPYC).", "optB88-vdW single point on a slab in our DFT code, with a search for lower electronic states, 2 runs (71 to 78 atoms): 52 to 182 s each on 16 vCPUs (AMD EPYC, Intel Xeon).", "RPBE single point on a slab in our DFT code, with a search for lower electronic states, 2 runs (71 to 78 atoms): 27 to 59 s each on 16 vCPUs (AMD EPYC).", "rev-vdW-DF2 force constants of an adsorbate by finite differences in our DFT code, 2 runs (78 atoms): 667 to 693 s each on 16 vCPUs (Intel Xeon)."]}